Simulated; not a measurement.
{"formula": "CsYGeSe3", "space_group": "P2_1/m", "property": "spin–orbit splittings at the band edges", "method": {"name": "r²SCAN with spin–orbit coupling", "program": "dft", "known_error": "In our tests on 11 semiconductors with no atom heavier than tellurium, r²SCAN's split-off energies were typically 5% under the measured ones (in Carrier and Wei, arXiv:cond-mat/0403409), while its gaps are usually too narrow, and its spin splittings have had only one test against measurement (Sakano et al., arXiv:1205.3005)."}, "notes": ["The bands, and so the gap, were made self-consistent with spin–orbit coupling, with no atom moved.", "The crystal has an inversion, which with time reversal keeps every level twofold, so no band's spins are split.", "Coordinates of k are in the reciprocal axes of the conventional cell.", "The remaining notes are on the crystal's structure and ground state.", "The gap in r²SCAN+rVV10 is typically 20 to 30% too narrow, by our tests."], "values": {"r²SCAN_gap_without_the_coupling_eV": 1.21, "r²SCAN_gap_with_the_coupling_eV": 1.2, "valence_top_at": "near k = (0, 0.09, 0)", "conduction_bottom_at": "Γ", "valence_spin_splitting_meV": 0, "valence_spin_splitting_coefficient_α_eV_Å": 0, "conduction_spin_splitting_meV": 0, "conduction_spin_splitting_coefficient_α_eV_Å": 0}, "structure": {"cell": {"a": 9.073, "b": 4.038, "c": 11.424, "beta": 112.48}, "sites": [["Cs", "2e", 0.2323, 0.25, 0.2782], ["Y", "2e", 0.6322, 0.25, 0.1563], ["Ge", "2e", 0.1257, 0.25, 0.5578], ["Se", "2e", 0.1226, 0.25, 0.7708], ["Se", "2e", 0.6032, 0.25, 0.9014], ["Se", "2e", 0.6772, 0.25, 0.4207]], "relaxed_in": "r²SCAN+rVV10", "starting_structure": "a calculated one from the Alexandria database"}, "ground_state": {"method": "r²SCAN+rVV10", "program": "dft", "energy_above_hull_meV_per_atom": 24, "magnetic_order": "none"}, "notes_on_the_results": {"notes": ["Without the coupling, neither edge is a threefold level that lies clear of the other bands, so no split-off energy is given."]}, "run_times": {"this_property": ["r²SCAN single point, 2 runs (12 atoms): 17 s (30 k-points) and 50 s (120 k-points) on 4 vCPUs (Intel Xeon).", "r²SCAN single point with band energies (12 atoms, 30 k-points, bands at 67 k-points): 8 s on 16 vCPUs (AMD EPYC).", "r²SCAN single point with band energies, 2 runs (12 atoms, 30 k-points): 23 s (bands at 15 k-points) and 32 s (bands at 34 k-points) on 4 vCPUs (Intel Xeon).", "r²SCAN+SOC single point with band energies (12 atoms, 30 k-points, with a search for the band edges over many further k-points): 31 s on 16 vCPUs (Intel Xeon).", "Together these used 19 vCPU-minutes."]}}